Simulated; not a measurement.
{"formula": "Nb2W5", "space_group": "R-3m", "property": "optical response and colour of a metal", "method": {"name": "r²SCAN", "program": "dft", "known_error": "In our tests on 21 metals, its reflectance near 633 nm missed the measured one by 4 percentage points in the median, but by 19 to 28 in copper, TiN and AuAl₂, and in an earlier test by 38 in VN."}, "notes": ["The spectrum is that of independent particles, without local fields or spin–orbit coupling. The free electrons' damping isn't calculated, but taken as 0.1 eV. The transitions between bands are smeared by 0.1 eV, and their lifetimes, which would smooth peaks and dips, are left out.", "A reflectance is a flat surface's at normal incidence, and the colour is that of its mirror reflection in daylight. They and ε are means over polarisations. The film is free-standing and has that mean ε, and the sunlight is AM1.5G. The sphere is far smaller than the wavelength, and a value for a range is a mean over photon energy.", "The lowest plasmon is taken as the first energy at which ε₁ rises through zero with an ε₂ under 2, or under 5 if that zero is sharp. The strongest peak of energy loss can lie far higher. Over 8 eV ε₁ often grazes zero, so the plasmon can be many eV wide, and another zero could have counted. Its energy hasn't been tested against measurement."], "structure": {"cell": {"a": 4.524, "c": 19.447}, "sites": [["Nb", "6c", 0, 0, 0.2856], ["W", "3a", 0, 0, 0], ["W", "6c", 0, 0, 0.1417], ["W", "6c", 0, 0, 0.4309]], "relaxed_in": "r²SCAN", "starting_structure": "a calculated one from the Alexandria database"}, "values": {"unscreened_plasma_energy_of_free_electrons_eV": 6.8, "least_unscreened_plasma_energy_over_polarisations_eV": 6.49, "polarisation_of_plasmon_and_onset": "none, as they are those of the mean ε", "lowest_plasmon_eV": 15.24, "interband_onset_eV": null, "reflectance_percent": {"450 nm": 53, "550 nm": 56, "633 nm": 60, "650 nm": 60}, "permittivity_at_633_nm": {"ε1": -3.0, "ε2": 25}, "interband_ε2": {"0.5 eV": 41, "0.75 eV": 34, "1 eV": 35, "1.25 eV": 34, "1.5 eV": 31, "2 eV": 24, "3 eV": 20, "5 eV": 24}, "plasmonic_quality_−ε1/ε2_at_633_nm": 0.12, "colour_CIELAB": {"L*": 80, "a*": 1, "b*": 3, "C*": 3}, "sunlight_absorbed_by_an_opaque_piece_percent": 36, "daylight_through_a_10_nm_film_percent": 19, "width_of_hyperbolic_range_eV": 0.0, "absorption_of_a_small_sphere_in_water_um2_per_um3": {"400 to 700 nm": 12, "700 to 1350 nm": 4.1}, "mean_interband_ε2_from_800_to_2500_nm": 34}, "ground_state": {"method": "r²SCAN", "program": "dft", "energy_above_hull_meV_per_atom": 7, "magnetic_order": "none"}, "notes_on_the_results": {"notes": ["The free electrons' plasma energy is 6.80 eV (7.0 across c and 6.5 along c). The mean ε₁ first rises through zero at 2.35 eV, but with an ε₂ of 22 that is too damped to count as a plasmon. The lowest zero that is sharp, or has little loss, is the plasmon at 15.24 eV.", "Up to 8 eV, the mean ε₂ of the transitions between bands has a local peak of 26 at 5.2 eV. It is already over 1 at 0.3 eV, the lowest energy that is looked at, so no onset is given. A clear window, in which it stays under 1 just above the plasmon, is looked for only where the plasmon lies under 5 eV.", "The absorption of a small sphere of it in water has no strong, clear peak between 0.5 and 5 eV. The sphere's plasmon needs ε₁ near −3.5 and a small ε₂.", "From 3.27 eV to 3.50 eV, ε₁ is negative for one polarisation and positive for another, and that is the widest of several such stretches. But to count as hyperbolic it has to be larger in size than ε₂ in both, and no such range is 0.05 eV wide. Within that stretch it comes nearest at 3.41 eV, where ε is −0.21 + 18i across c and 0.23 + 17i along c."]}, "run_times": {"this_property": ["r²SCAN single point with independent-particle optics (7 atoms, 675 k-points, 70 empty bands): 7.0 min on 4 vCPUs (AMD EPYC)."]}}